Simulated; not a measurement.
{"step": "MoH2Cp2* → MoH2(cyclo[CCHCHCHCH])(Cp)* + H*", "covered_by": "H*, 12 in the cell, or 7.3 a nm²", "abbreviations": {"Cp": "cyclopentadienyl, C5H5"}, "face": "tetragonal MoSi₂(112)", "about": "Part of a network of reactions for the thermal atomic layer deposition of MoSi2 on itself. The slab was cut from the crystal at rev-vdW-DF2's lattice (a = 3.215, c = 7.867 Å), and is 8.3 Å thick, with its lowest 57% of atoms held and Si outermost. In rev-vdW-DF2 it had the lowest surface energy of 19 endings of 9 low-index faces that aren't polar, each in its smallest cell, at chemical potentials midway between those of the film's equilibria with its two neighbouring solids. In rev-vdW-DF2's tests of this slab with Cl, CO and an adatom, a finer k-mesh than the energies' moved an energy of adsorption by up to 0.02 eV (1.8%), a wider cell (where the site was the same) by 0.03 eV (2.3%), and more held layers by 0.09 eV (7.4%), where the percentages are of those energies' mean size. Its outer atoms shift off their symmetric places, in patterns that lie within 0.02 eV a cell of one another. The film is taken to be this form of the crystal, though it may grow in another, or be amorphous.", "method": "Plane-wave PAW DFT in our DFT code. rev-vdW-DF2 made the structures and vibrations, from starts that learned potentials proposed, and r²SCAN+rVV10, optB88-vdW and RPBE are single points on those structures. optB88-vdW is close kin to rev-vdW-DF2, so their agreement shows little. RPBE has no dispersion, so it binds large fragments too weakly, to the slab and to each other. A star marks what is adsorbed. Energies are electronic, with no zero-point energy unless they say so. PET-MAD ran with D3 dispersion. The slab is Mo32Si80, with its lowest 64 atoms held, in a cell of 1.65 nm² by 27.5 Å, with a dipole correction. Its k-mesh is 2×2 shifted for structures and 2×2 shifted for energies, which are extrapolated from a Gaussian smearing of 0.2 eV. Each energy had a search for lower electronic states. rev-vdW-DF2's also tested for a magnet, and the other methods have spin only where it found one. In a bond or a structure the slab's atoms are marked (s) and the layer's (l), and z is from the slab's highest atom under the layer alone. Atoms count as bonded within 1.22 times the sum of their covalent radii plus 0.1 Å, and hollows of different stacking aren't told apart. Wavenumbers are with the slab held still, so by the reduced mass the stretch of a bond to one of its atoms is too low, by up to about half where that atom is much the lighter. The layer is held still too, so the stretch of a heavy atom's bond to one of its light atoms can be several times too low. The layer's copies are spectators, and whatever the equation names is added to them. Every structure has that same count, which stay whole on the slab but are arranged anew, and its energy is taken against the layer alone, as its own search arranged it, which needn't be the lowest way. What is added can squeeze the spectators into the rest of a small cell, which can cost more than on a wide face at this coverage. Only a metal atom that is added, bare or in a complex, may bond to spectators, and not if one of its ligands is their like. Any other bond to one counts as another species, and so as another step. Whether such a layer would form, or last at a process's temperature, isn't tested here. Each reactant and product is at its lowest found, in a cell of its own with the whole layer. But MoH2Cp2* was sought by landing the free molecule, so a lower form may lie behind a barrier. A path may pass through such a form, and the values still count from the given one.", "the_layer_alone_in_rev-vdW-DF2": {"copies_by_their_bonds": {"H to 1 Si": 8, "H to 1 Mo and 1 Si": 4}}, "search": "The learned potential PET-MAD began 18 scans and 40 guesses with the bonds half made, tried tops in 160 further arrangements of the spectators, and refined the lowest. DFT tried 3 of its lowest paths, and a lower one may exist. Moves between sites, of the spectators too, are taken to be faster than the step.", "known_errors": ["Against 15 barriers of small molecules on Ru, Rh, Ir and NiAl, derived from measurements (three are those of functionals that match molecular beams, one of them RPBE), the mean absolute error was 0.41 eV (46% of the mean size) in rev-vdW-DF2, 0.50 (55%) in r²SCAN+rVV10, 0.35 (39%) in optB88-vdW and 0.16 (18%) in RPBE. On average rev-vdW-DF2 put the 7 from the gas 0.56 eV (77%) too low, the 5 splittings on the surface 0.29 eV (31%) too low and the 3 recombinations 0.28 eV (22%) too high. In rev-vdW-DF2, 29 differences between them of over 0.2 eV (0.87 on average) were 58% off, and 86% had the right sign. So rev-vdW-DF2 missed our pass mark (0.2 eV and 25%, with differences under 50% off and 85% right in sign). RPBE met it. Trends between faces are barely tested. No measured case had a halogen, a precursor or a large ligand, or was on Mo or a silicide.", "In all 26 whole reactions that were checked against tabulated enthalpies (of metal halides, carbonyls and RuO₄), all four methods put the way from the gaseous precursor to the film too far uphill, by a mean 1.6 to 1.9 eV a molecule (47% to 57% of the mean size). Their spread doesn't show this error, and how it's shared among the steps is unknown.", "That check is of clean faces. Among spectators only two values were checked, water's binding among O on Ru and CO's barrier to burning among O on Rh (with 0.44 of a layer, against the measured 0.5), and the mean absolute error was 0.18 eV (20% of the mean size) in rev-vdW-DF2, 0.33 (37%) in r²SCAN+rVV10, 0.18 (21%) in optB88-vdW and 0.27 (30%) in RPBE. These are too few for a pass.", "A lower arrangement may exist. A fragment that is no step's reactant has seldom had such a start.", "Of 161 random states and tops on covered faces, a search twice as long from another seed found one lower by over 0.1 eV for 29 (18%), by 1.12 eV at most, and only a higher one for 25. It found one for 1 of the 2 that had none.", "In 14 random cases with no spin in the narrower cells, VASP's r²SCAN+rVV10 gave the saddles' heights over their two ends within 0.008 eV of this program's on average (1.0% of their mean size), and 0.04 eV at worst."], "outcome": "The top is a saddle that was converged on DFT's forces, with a negative curvature along its mode. DFT relaxations from its two sides gave the structures before and after it. Those could stop at 0.05 eV/Å, so either may be a shelf and no true minimum.", "top_above_the_reactants_eV": {"covered": {"rev-vdW-DF2": 1.1, "r²SCAN+rVV10": 1.17, "optB88-vdW": 1.27, "RPBE": 1.45, "range": "0.35 eV, 28% of their mean size (0.17 eV without RPBE)"}}, "top_above_the_free_molecule_eV": {"covered": {"rev-vdW-DF2": -0.3, "r²SCAN+rVV10": -0.39, "optB88-vdW": -0.17, "RPBE": 1.49, "range": "1.88 eV, 320% of their mean size (0.22 eV without RPBE)", "signs": "differ, but only by RPBE's"}, "clean": {"rev-vdW-DF2": -0.05, "r²SCAN+rVV10": -0.16, "optB88-vdW": -0.1, "RPBE": 1.51}}, "rise_of_the_top_from_the_clean_face_eV": {"rev-vdW-DF2": -0.25, "r²SCAN+rVV10": -0.23, "optB88-vdW": -0.07, "RPBE": -0.02, "range": "0.23 eV, 161% of their mean size (0.18 eV without RPBE)", "signs": "too near zero to tell"}, "entrance": "PET-MAD pressed the molecule through the layer onto the slab and lifted it off in several ways, and DFT relaxed only the highest point of the lowest one or two, with the height of its centre held and springs that keep its bonds from stretching far, which can raise it. A point whose layer then moved by over 0.8 Å is passed over, so the easiest way in may be lower. It lay 3.6 Å from the slab, and at -0.50 eV against the free molecule in rev-vdW-DF2. So no clear barrier over the gas was seen, but the potential may hide one further in.", "rates": {"about": "By transition-state theory, at kT/h over the highest in free energy of the top and the two sides, with no tunnelling, diffusion or count of equivalent paths. Where two fragments meet, a constant is per site, and is to be multiplied by both coverages. The adsorbate's atoms vibrate harmonically on a rigid slab, with imaginary modes and those under 50 cm⁻¹ raised to that, which understates the entropy of what is loosely bound. They leave out the layer's own vibrations and the entropy of its arrangements. The products apart have no energy here, so no rise to them is counted.", "°C": [200, 300, 400], "forward": {"rev-vdW-DF2_zero_point_change_to_the_top_eV": -0.12, "rev-vdW-DF2_prefactor_over_the_top_at_300_°C_per_s": "7.2e+11", "log10_rate_constant_per_s": {"rev-vdW-DF2": [1.4, 3.2, 4.5], "r²SCAN+rVV10": [0.7, 2.7, 4.1], "optB88-vdW": [-0.3, 1.8, 3.3], "RPBE": [-2.3, 0.2, 2.0], "range": [3.7, 3.0, 2.5], "range_without_RPBE": [1.7, 1.4, 1.2]}}, "from_the_gas": {"about": "Of an ideal gas that is trapped at every collision, and then either leaves or takes this step, on 15 sites a nm². It assumes a free way to where the path begins, which may be a ready hole in the layer, so the real chance may be orders of magnitude lower.", "collisions_per_site_and_s_at_10_Pa": [5300.0, 4900.0, 4500.0], "log10_chance_per_collision_if_the_way_in_is_free": {"rev-vdW-DF2": [-1.7, -2.3, -2.7], "r²SCAN+rVV10": [-0.8, -1.5, -2.0], "optB88-vdW": [-3.1, -3.4, -3.6], "RPBE": [-20.8, -18.0, -16.1], "range": [20.0, 16.5, 14.1], "range_without_RPBE": [2.3, 1.9, 1.6]}}}, "in_rev-vdW-DF2": {"apart": {"MoH2Cp2*": "Mo to 1 Si; H to 1 Si", "H*": "H to 1 Mo"}, "along_the_path": {"before": {"eV_against_the_top_on_the_structures_mesh": -1.17, "parting_C6–H7_Å": 1.09, "bonded": "Mo to 1 Si"}, "top": {"eV_against_the_top_on_the_structures_mesh": 0.0, "parting_C6–H7_Å": 1.28, "bonded": "Mo to 1 Si; C to 1 Mo; H to 1 Mo"}, "after": {"eV_against_the_top_on_the_structures_mesh": -0.6, "parting_C6–H7_Å": 2.27, "bonded": "Mo to 1 Si; C to 1 Mo and 1 Si; H to 1 Mo and 1 Si"}}, "at_the_top": {"bonds_to_the_slab_Å": {"Mo1–Si(s)": [2.63], "C6–Mo(s)": [2.53], "H7–Mo(s)": [1.84]}, "own_bonds_Å": {"Mo1–C2": 2.3, "Mo1–C4": 2.29, "C2–C4": 1.42, "Mo1–C6": 2.31, "C4–C6": 1.46, "C6–H7": 1.28, "Mo1–C8": 2.29, "C6–C8": 1.46, "Mo1–C10": 2.29, "C2–C10": 1.43, "C8–C10": 1.42, "Mo1–C12": 2.33, "Mo1–C14": 2.32, "C12–C14": 1.42, "Mo1–C16": 2.32, "C14–C16": 1.43, "Mo1–C18": 2.33, "C16–C18": 1.42, "Mo1–C20": 2.31, "C12–C20": 1.43, "C18–C20": 1.43, "Mo1–H22": 1.7, "Mo1–H23": 1.69}, "bader_charge_e": 0.13, "bader_charges_e": {"Mo1": 1.19, "C2": -0.12, "C4": -0.12, "C6": -0.3, "C8": -0.1, "C10": -0.13, "C12": -0.1, "C14": -0.13, "C16": -0.13, "C18": -0.11, "C20": -0.13}, "work_function_eV": {"the_layer_alone": 4.85, "with_it": 3.17}, "wavenumbers_cm-1": "196i 38 63 67 75 98 111 168 196 323 328 338 364 374 421 442 466 583 589 599 603 653 728 779 807 816 822 823 827 834 840 846 865 894 904 914 934 938 992 1004 1024 1037 1044 1051 1055 1109 1126 1162 1243 1266 1347 1350 1358 1386 1392 1406 1416 1604 1810 1842 3096 3122 3123 3133 3135 3141 3145 3149 3155", "to_the_nearest_spectators_Å": ["H5–H(l) 2.38", "H19–H(l) 2.45", "C8–H(l) 2.48"], "structure_Å": "Mo1 0.00 0.00 2.58; C2 -2.09 -0.21 3.52; H3 -2.40 0.37 4.38; C4 -2.25 0.16 2.17; H5 -2.75 1.06 1.80; C6 -1.71 -0.89 1.31; H7 -2.63 -1.05 0.43; C8 -1.21 -1.91 2.23; H9 -0.77 -2.85 1.93; C10 -1.44 -1.49 3.56; H11 -1.18 -2.05 4.45; C12 1.26 1.86 3.19; H13 1.03 2.87 2.86; C14 0.81 1.23 4.38; H15 0.13 1.66 5.12; C16 1.39 -0.08 4.44; H17 1.23 -0.81 5.23; C18 2.20 -0.26 3.29; H19 2.79 -1.13 3.04; C20 2.11 0.94 2.51; H21 2.61 1.13 1.56; H22 0.82 -1.11 1.59; H23 -0.42 1.37 1.68; Si(s) 0.14 0.14 -0.04; Mo(s) -1.78 -1.23 -1.19; H(l) -3.15 3.38 1.49; H(l) 3.27 -2.98 1.50; H(l) -3.27 -3.06 1.44"}}, "doubts": ["Some of these results are doubtful; see the notes after them."], "notes_on_the_results": {"doubts": ["MoH2Cp2*, with the layer, moves an atom of the slab by about 0.76 Å, so it doesn't simply lie on the face as that was cut.", "The clean face's top moves an atom of the slab by 0.78 Å, so it doesn't simply lie on the face as that was cut."]}, "run_times": ["a search for a fragment's layers with the learned potential PET-MAD (151 atoms): 2,622 s on 16 vCPUs (AMD EPYC).", "anneals by molecular dynamics, and relaxations with a learned potential, and not DFT (124 atoms): 107 s on one shared H100.", "relaxations with a learned potential, and not DFT (124 atoms): 2 s on one shared H100.", "rev-vdW-DF2 relaxation of a slab in our DFT code, 5 runs (124 atoms): 69 to 151 s each on 16 vCPUs (AMD EPYC, Intel Xeon).", "rev-vdW-DF2 single point on a slab in our DFT code, with a search for lower electronic states, 4 runs (124 to 147 atoms): 38 to 501 s each on 16 vCPUs (AMD EPYC, Intel Xeon).", "a search for a fragment's poses with the learned potential PET-MAD (135 atoms): 1,533 s on 16 vCPUs (AMD EPYC).", "a search for a step's saddles with the learned potential PET-MAD, 2 runs (135 to 147 atoms): 2,318 to 3,410 s each on 16 vCPUs (AMD EPYC).", "a search for a fragment's poses among spectators with the learned potential PET-MAD (147 atoms): 1,384 s on 16 vCPUs (AMD EPYC).", "rev-vdW-DF2 search for a saddle and its ends in our DFT code, with the learned potential PET-MAD choosing the steps (147 atoms): 7,920 s on 16 vCPUs (Intel Xeon).", "r²SCAN+rVV10 single point on a slab in our DFT code, with a search for lower electronic states, 2 runs (124 to 147 atoms): 98 to 123 s each on 16 vCPUs (AMD EPYC).", "optB88-vdW single point on a slab in our DFT code, with a search for lower electronic states, 2 runs (124 to 147 atoms): 36 to 46 s each on 16 vCPUs (AMD EPYC).", "RPBE single point on a slab in our DFT code, with a search for lower electronic states, 2 runs (124 to 147 atoms): 22 to 34 s each on 16 vCPUs (AMD EPYC).", "rev-vdW-DF2 force constants of an adsorbate by finite differences in our DFT code, 4 runs (147 atoms): 573 to 1,193 s each on 16 vCPUs (AMD EPYC, Intel Xeon)."]}